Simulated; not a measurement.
{"formula": "CoFeRhO4", "space_group": "P4_122", "property": "a calculation that gave no result", "of": {"calculation": "magnetocrystalline anisotropy", "settings": {"functional": "r2SCAN", "self-consistent": false}}, "method": {"name": "magnetocrystalline anisotropy, for the crystal as relaxed in r²SCAN+U (U = 2.3 eV on Co and 2.5 eV on Fe)", "program": "dft"}, "notes": ["The remaining notes are on the crystal's structure and ground state.", "In our tests on oxides, the gap in r²SCAN with a U missed measured ones by 0.5 eV on average, and was about as often too wide as too narrow.", "r²SCAN+U can choose the wrong magnetic order, or give one to a crystal that really has none."], "structure": {"cell": {"a": 5.989, "c": 8.491}, "sites": [["Co", "4c", 0.2536, 0.2536, 0.375], ["Fe", "4a", 0, 0.2468, 0], ["Rh", "4b", 0.5, 0.244, 0], ["O", "8d", 0.013, 0.2462, 0.7609], ["O", "8d", 0.2487, 0.4761, 0.9906]], "relaxed_in": "r²SCAN+U (U = 2.3 eV on Co and 2.5 eV on Fe)", "starting_structure": "a calculated one from the Open Quantum Materials Database"}, "ground_state": {"method": "r²SCAN+U", "program": "dft", "energy_above_hull_meV_per_atom": 0, "magnetic_order": "ferrimagnetic"}, "notes_on_the_results": {"notes": ["The anisotropy is not settled, since the spins' response to spin–orbit coupling comes out unstable. An unstable response may be the method's fault, or the calculated collinear order may be no minimum."]}, "run_times": {"this_calculation": ["r²SCAN single point with force-theorem magnetic anisotropy, stopped by an error, 3 runs (28 atoms, 32 k-points, spin-polarised): 51 to 87 s each on 16 vCPUs, summing to 3.6 min."]}}